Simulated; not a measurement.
{"material": "Mo₀.₂₅W₀.₇₅S₂ on PtS₂", "family": "stacked monolayers of transition-metal dichalcogenides", "design": {"first": "PtS2", "second": "Mo0.25W0.75S2"}, "what": "The band offsets of one monolayer on another. The barrier for an electron is the second sheet's conduction edge less the first's, and for a hole the first's valence edge less the second's. Where a sheet's two faces are of different elements, the one named last faces the other sheet. A polar sheet's free structure may be given either way up. No sheet's stability was tested. Structures are Cartesian, in Å.", "method": "Each free sheet is relaxed in r²SCAN+rVV10 within its structure type, after a rough relaxation in PBEsol. Its band edges against the vacuum are HSE06's, with r²SCAN's shift by spin–orbit coupling. A slightly strained common cell, relaxed in r²SCAN+rVV10, adds the dipole that joining makes. It stands for a twisted or incommensurate stack, on which the spacing and binding depend. The sheets' mixing of states and screening of each other are left out, as are excitons, and an alloy is one ordered cell. All is in VASP, without spin polarisation.", "check_against_measurements": {"summary": "Five measured barriers for electrons, all between dichalcogenides of Mo, W or Pt, were missed by 0.07 eV on average, and the difference between two that share a sheet by 0.13 eV, against 0.29 for predicting no change. Three are differences of excitons' energies that neglect their binding, so are probably too small (Baranowski 2017, Catanzaro 2023, Zhao 2024), one is converted from a valence offset (Li 2021, with Goryca 2019's gaps), and the only one from tunnelling spectra was missed by 0.26 eV (Zhang 2025). No polar sheet, no sheet of Zr, Hf or Pd, and no gap or binding energy was checked.", "properties": {"barrier for electrons": {"bar": "missed, with only five measured junctions and four independent changes, where it asks for six of each (their error in a change was 0.13 eV, against 0.29 for predicting none)", "least_change_taken_as_resolved": "0.3 eV"}}, "failed": {"barrier for holes": "an error in a change of 1.12 eV, against a bar of 0.35 and 1.07 for predicting no change, mostly through three doubtful measurements among nine"}}, "first": {"name": "PtS2", "formula": "PtS2", "structure_type": "octahedra, like CdI₂", "edges_against_the_facing_vacuum_eV": {"r2SCAN": {"valence": -6.638, "conduction": -4.574}, "HSE06": {"valence": -7.033, "conduction": -4.344}, "HSE06_with_spin_orbit_shift": {"valence": -6.944, "conduction": -4.323}}, "edges_in_this_cell's_zone": ["0.49 Å⁻¹ from Γ", "0.46 Å⁻¹ from Γ"], "gap_eV": 2.621, "least_direct_gap_eV": 2.742, "vacuum_rise_from_far_to_facing_side_eV": -0.0, "before_relaxing": {"symbols": ["S", "Pt", "S"], "cell": [[3.4463, 0.0, 0.0], [-1.72315, 2.984583, 0.0], [0.0, 0.0, 16.719636]], "positions": [[-0.0, 1.989722, 7.0], [0.0, 0.0, 8.359818], [1.72315, 0.994861, 9.719636]]}, "relaxed": {"symbols": ["S", "Pt", "S"], "cell": [[3.526141, 0.0, 0.0], [-1.76307, 3.053728, 0.0], [0.0, 0.0, 16.491463]], "positions": [[-0.0, 2.035818, 7.0], [-0.0, 0.0, 8.245732], [1.76307, 1.017909, 9.491463]]}}, "second": {"name": "Mo0.25W0.75S2", "formula": "MoW3S8", "structure_type": "trigonal prisms, with the metals ordered in a 2×2 cell", "edges_against_the_facing_vacuum_eV": {"r2SCAN": {"valence": -5.96, "conduction": -4.065}, "HSE06": {"valence": -6.17, "conduction": -3.912}, "HSE06_with_spin_orbit_shift": {"valence": -5.996, "conduction": -3.948}}, "edges_in_this_cell's_zone": ["K", "K"], "gap_eV": 2.048, "least_direct_gap_eV": 2.048, "vacuum_rise_from_far_to_facing_side_eV": -0.0, "before_relaxing": {"symbols": ["S", "Mo", "S", "S", "W", "S", "S", "W", "S", "S", "W", "S"], "cell": [[6.3142, 0.0, 0.0], [-3.1571, 5.468258, 0.0], [0.0, 0.0, 17.153204]], "positions": [[-0.0, 1.822753, 7.0], [0.0, 0.0, 8.576602], [-0.0, 1.822753, 10.153204], [-1.57855, 4.556881, 7.0], [-1.57855, 2.734129, 8.576602], [-1.57855, 4.556881, 10.153204], [3.1571, 1.822753, 7.0], [3.1571, 0.0, 8.576602], [3.1571, 1.822753, 10.153204], [1.57855, 4.556881, 7.0], [1.57855, 2.734129, 8.576602], [1.57855, 4.556881, 10.153204]]}, "relaxed": {"symbols": ["S", "Mo", "S", "S", "W", "S", "S", "W", "S", "S", "W", "S"], "cell": [[6.348721, 0.0, 0.0], [-3.17436, 5.498154, 0.0], [0.0, 0.0, 17.122658]], "positions": [[-0.0, 1.835131, 7.0], [-0.0, 0.0, 8.561329], [-0.0, 1.835131, 10.122658], [-1.58509, 4.580588, 7.0], [-1.58176, 2.752206, 8.561329], [-1.58509, 4.580588, 10.122658], [3.17436, 1.832718, 7.002283], [-0.0, 5.491895, 8.561329], [3.17436, 1.832718, 10.120376], [1.58509, 4.580588, 7.0], [1.58176, 2.752206, 8.561329], [1.58509, 4.580588, 10.122658]]}}, "alignment": "type II, with electrons in PtS₂ and holes in Mo₀.₂₅W₀.₇₅S₂, 1.69 eV apart", "barriers_from_first_into_second_eV": {"electron": 0.356, "hole": -0.929}, "stack": {"principal_strains": [[-0.0006, -0.0006], [0.0006, 0.0006]], "spacing_A": 3.393, "rigid_binding_meV_per_A2": 16.09, "rise_of_second_sheet_by_the_dipole_eV": -0.019, "before_relaxing": {"symbols": ["S", "Pt", "S", "S", "Pt", "S", "S", "Pt", "S", "S", "Pt", "S", "S", "Pt", "S", "S", "Pt", "S", "S", "Pt", "S", "S", "Pt", "S", "S", "Pt", "S", "S", "Pt", "S", "S", "Pt", "S", "S", "Pt", "S", "S", "Pt", "S", "S", "Mo", "S", "S", "W", "S", "S", "W", "S", "S", "W", "S", "S", "Mo", "S", "S", "W", "S", "S", "W", "S", "S", "W", "S", "S", "Mo", "S", "S", "W", "S", "S", "W", "S", "S", "W", "S", "S", "Mo", "S", "S", "W", "S", "S", "W", "S", "S", "W", "S"], "cell": [[12.705565, 0.0, 0.0], [6.352781, 11.003343, 0.0], [0.0, 0.0, 23.016121]], "positions": [[11.239537, 8.746248, 7.0], [9.77351, 10.156932, 8.245732], [9.284835, 8.181974, 9.491463], [14.660266, 7.899837, 7.0], [13.194239, 9.310521, 8.245732], [12.705564, 7.335563, 9.491463], [5.37543, 7.053426, 7.0], [16.614968, 8.46411, 8.245732], [16.126293, 6.489152, 9.491463], [8.796159, 6.207015, 7.0], [7.330133, 7.617699, 8.245732], [6.841457, 5.642741, 9.491463], [12.216888, 5.360604, 7.0], [10.750862, 6.771288, 8.245732], [10.262186, 4.79633, 9.491463], [2.932053, 4.514193, 7.0], [14.171591, 5.924877, 8.245732], [13.682915, 3.949919, 9.491463], [6.352782, 3.667782, 7.0], [4.886755, 5.078466, 8.245732], [4.39808, 3.103508, 9.491463], [9.773511, 2.821371, 7.0], [8.307484, 4.232055, 8.245732], [7.818809, 2.257097, 9.491463], [13.19424, 1.97496, 7.0], [11.728213, 3.385644, 8.245732], [11.239538, 1.410686, 9.491463], [3.909404, 1.128549, 7.0], [2.443378, 2.539233, 8.245732], [1.954702, 0.564275, 9.491463], [7.330133, 0.282138, 7.0], [5.864107, 1.692822, 8.245732], [11.728213, 10.721207, 9.491463], [17.103643, 10.43907, 7.0], [9.284836, 0.846411, 8.245732], [15.148942, 9.874796, 9.491463], [7.818808, 9.592659, 7.0], [0.0, 0.0, 8.245732], [5.864106, 9.028385, 9.491463], [5.076677, 4.753519, 16.016121], [3.486391, 5.671671, 14.454792], [5.076677, 4.753519, 12.893463], [8.248886, 4.753519, 16.016121], [6.662781, 5.665409, 14.454792], [8.248886, 4.753519, 12.893463], [3.486391, 2.003891, 16.013838], [8.245554, 2.923968, 14.454792], [3.486391, 2.003891, 12.895745], [6.662782, 2.006306, 16.016121], [5.08001, 2.923967, 14.454792], [6.662782, 2.006306, 12.893463], [11.42946, 4.753519, 16.016121], [9.839173, 5.671671, 14.454792], [11.42946, 4.753519, 12.893463], [14.601668, 4.753519, 16.016121], [13.015564, 5.665409, 14.454792], [14.601668, 4.753519, 12.893463], [9.839174, 2.003891, 16.013838], [14.598336, 2.923968, 14.454792], [9.839174, 2.003891, 12.895745], [13.015564, 2.006306, 16.016121], [11.432792, 2.923967, 14.454792], [13.015564, 2.006306, 12.893463], [8.253068, 10.25519, 16.016121], [0.31, 0.17, 14.454792], [8.253068, 10.25519, 12.893463], [11.425276, 10.25519, 16.016121], [9.839172, 11.16708, 14.454792], [11.425276, 10.25519, 12.893463], [6.662782, 7.505562, 16.013838], [11.421944, 8.425639, 14.454792], [6.662782, 7.505562, 12.895745], [9.839173, 7.507977, 16.016121], [8.2564, 8.425639, 14.454792], [9.839173, 7.507977, 12.893463], [14.60585, 10.25519, 16.016121], [6.662782, 0.17, 14.454792], [14.60585, 10.25519, 12.893463], [17.778059, 10.25519, 16.016121], [16.191954, 11.16708, 14.454792], [17.778059, 10.25519, 12.893463], [13.015564, 7.505562, 16.013838], [17.774727, 8.425639, 14.454792], [13.015564, 7.505562, 12.895745], [16.191955, 7.507977, 16.016121], [14.609183, 8.425639, 14.454792], [16.191955, 7.507977, 12.893463]]}, "relaxed": {"symbols": ["S", "Pt", "S", "S", "Pt", "S", "S", "Pt", "S", "S", "Pt", "S", "S", "Pt", "S", "S", "Pt", "S", "S", "Pt", "S", "S", "Pt", "S", "S", "Pt", "S", "S", "Pt", "S", "S", "Pt", "S", "S", "Pt", "S", "S", "Pt", "S", "S", "Mo", "S", "S", "W", "S", "S", "W", "S", "S", "W", "S", "S", "Mo", "S", "S", "W", "S", "S", "W", "S", "S", "W", "S", "S", "Mo", "S", "S", "W", "S", "S", "W", "S", "S", "W", "S", "S", "Mo", "S", "S", "W", "S", "S", "W", "S", "S", "W", "S"], "cell": [[12.705565, 0.0, 0.0], [6.352781, 11.003343, 0.0], [0.0, 0.0, 23.009685]], "positions": [[11.238818, 8.745593, 7.000999], [9.772693, 10.156835, 8.248049], [9.283127, 8.185004, 9.493208], [14.660147, 7.900568, 7.000948], [13.194247, 9.310561, 8.247253], [12.703399, 7.334505, 9.489641], [5.376518, 7.053066, 7.000353], [16.615011, 8.464357, 8.248036], [16.12804, 6.48629, 9.494057], [8.796054, 6.208438, 7.000515], [7.329277, 7.617919, 8.248374], [6.839872, 5.642985, 9.496898], [12.217506, 5.36038, 7.001017], [10.750618, 6.771355, 8.24795], [10.258492, 4.794973, 9.494909], [2.930743, 4.513892, 7.000682], [14.171995, 5.924366, 8.248134], [13.680253, 3.948882, 9.495392], [6.352808, 3.668135, 7.0], [4.887281, 5.077924, 8.247981], [4.399849, 3.10407, 9.496083], [9.772782, 2.820737, 7.000681], [8.307371, 4.232375, 8.248116], [7.821553, 2.258823, 9.495088], [13.194498, 1.974536, 7.000932], [11.728808, 3.385653, 8.249291], [11.240916, 1.40977, 9.496286], [3.90926, 1.129848, 7.000695], [2.443503, 2.538587, 8.249254], [1.954919, 0.566331, 9.495787], [7.331481, 0.281349, 7.000808], [5.864372, 1.693599, 8.247686], [11.729175, 10.725481, 9.490596], [17.104338, 10.439338, 7.000811], [9.285511, 0.847375, 8.24871], [15.15227, 9.871829, 9.491559], [7.818338, 9.592717, 7.000764], [-0.000333, 0.000237, 8.249223], [5.864724, 9.027653, 9.496005], [5.07705, 4.75339, 16.008247], [3.486949, 5.672408, 14.447215], [5.07691, 4.754187, 12.883132], [8.249289, 4.754019, 16.008483], [6.662971, 5.665148, 14.445972], [8.247961, 4.752349, 12.883862], [3.485385, 2.003646, 16.005905], [8.244739, 2.923855, 14.44681], [3.485835, 2.003498, 12.887516], [6.663135, 2.005488, 16.008376], [5.079379, 2.924206, 14.447172], [6.659748, 2.006261, 12.885794], [11.429959, 4.753131, 16.008724], [9.839903, 5.670554, 14.447664], [11.431861, 4.753547, 12.886499], [14.602116, 4.7541, 16.008837], [13.016412, 5.664897, 14.44844], [14.603337, 4.755451, 12.886819], [9.838394, 2.003619, 16.00583], [1.892439, 2.924286, 14.446498], [9.837286, 2.005097, 12.887127], [13.016042, 2.005417, 16.007955], [11.433196, 2.923729, 14.446832], [13.016007, 2.006609, 12.883189], [8.253352, 10.254991, 16.00857], [0.310072, 0.169961, 14.44613], [8.253224, 10.252143, 12.885684], [11.425505, 10.255806, 16.009685], [3.485566, 0.163075, 14.447833], [11.423, 10.252314, 12.892942], [6.662038, 7.505327, 16.005732], [11.42169, 8.424913, 14.450451], [6.663481, 7.505323, 12.886354], [9.839643, 7.506947, 16.008797], [8.256919, 8.42506, 14.447661], [9.841381, 7.505076, 12.888805], [14.606254, 10.255163, 16.009366], [6.661807, 0.170127, 14.449483], [14.602823, 10.256596, 12.890963], [17.778523, 10.255941, 16.00865], [9.838971, 0.164175, 14.447153], [17.776034, 10.25589, 12.885341], [13.014834, 7.505245, 16.007176], [5.069443, 8.426539, 14.447143], [13.017539, 7.507288, 12.895648], [16.192581, 7.507229, 16.008593], [14.609814, 8.426681, 14.450288], [16.19227, 7.511178, 12.887193]]}}, "run_times": ["r²SCAN+rVV10 relaxation of a free sheet in VASP, on 9×9 k-points (3 atoms): 196 s on 16 vCPUs (Intel Xeon).", "r²SCAN and HSE06 bands of a free sheet in VASP, on 18×18 k-points (3 atoms): 285 s on 16 vCPUs (AMD EPYC).", "r²SCAN bands of a free sheet with spin–orbit coupling in VASP, on 36×36 k-points (3 atoms): 313 s on 16 vCPUs (AMD EPYC).", "r²SCAN+rVV10 relaxation of a free sheet in VASP, on 5×5 k-points (12 atoms): 1,694 s on 16 vCPUs (AMD EPYC).", "r²SCAN and HSE06 bands of a free sheet in VASP, on 6×6 k-points (12 atoms): 238 s on 60 vCPUs (Intel Xeon).", "r²SCAN bands of a free sheet with spin–orbit coupling in VASP, on 6×6 k-points (12 atoms): 165 s on 60 vCPUs (Intel Xeon).", "r²SCAN+rVV10 search for the stack's spacing in VASP, on 2×2 k-points (87 atoms): 833 s on 60 vCPUs (AMD EPYC).", "r²SCAN+rVV10 relaxation of the stack in VASP, on 2×2 k-points (87 atoms): 1,225 s on 60 vCPUs (AMD EPYC).", "r²SCAN+rVV10 energy and dipole of the stack in VASP, on 2×2 k-points (87 atoms): 1,300 s on 60 vCPUs (AMD EPYC).", "r²SCAN+rVV10 energy and dipole of the stack's lower sheet in VASP, on 2×2 k-points (39 atoms): 204 s on 60 vCPUs (Intel Xeon).", "r²SCAN+rVV10 energy and dipole of the stack's upper sheet in VASP, on 2×2 k-points (48 atoms): 583 s on 60 vCPUs (AMD EPYC)."]}